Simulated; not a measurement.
{"formula": "Ti5Tc4Cu", "space_group": "P4/mmm", "property": "plasma frequency and Fermi velocity", "method": {"name": "r²SCAN", "program": "The DFT code and BoltzTraP2 26.3.1", "known_error": "In our tests on 28 metals, its plasma frequencies missed the measured ones by 13% in the median and were mostly too high, most of all in the magnets Fe and FeSn, at 1.7 and 2.6 times the measured."}, "notes": ["BoltzTraP2 interpolated the bands from 6045 irreducible k-points. The sums over the Fermi surface are at 300 K, without spin–orbit coupling. The plasma frequency is Drude's, unscreened. All electrons are taken to have one mean free path λ, which isn't calculated. Correlations that make electrons heavier are left out."], "values": {"plasma_frequency_eV": 4.79, "rms_fermi_velocity_1e5_m_per_s": 3.94, "resistivity_times_mean_free_path_1e-16_ohm_m2": 9.98, "lowest_plasma_frequency_eV": 4.35, "highest_plasma_frequency_eV": 4.99, "resistivity_times_mean_free_path_along_best_axis_1e-16_ohm_m2": 8.52, "resistivity_times_mean_free_path_along_worst_axis_1e-16_ohm_m2": 15.2}, "structure": {"cell": {"a": 3.11, "c": 15.22}, "sites": [["Ti", "1a", 0, 0, 0], ["Ti", "2g", 0, 0, 0.201], ["Ti", "2g", 0, 0, 0.397], ["Tc", "2h", 0.5, 0.5, 0.1019], ["Tc", "2h", 0.5, 0.5, 0.3067], ["Cu", "1d", 0.5, 0.5, 0.5]], "relaxed_in": "r²SCAN", "starting_structure": "a calculated one from the Open Quantum Materials Database"}, "ground_state": {"method": "r²SCAN", "program": "dft", "energy_above_hull_meV_per_atom": 17, "magnetic_order": "none"}, "notes_on_the_results": {"notes": ["The plasma frequency is 4.99 eV in the ab plane and 4.35 along c, with a root mean square of 4.79. On their own k-mesh, these sums have 0.83 states per eV and atom at the Fermi level.", "The resistivity times λ is 8.52 × 10⁻¹⁶ Ω m² in the ab plane and 15.2 along c, with a harmonic mean of 9.98."]}, "run_times": {"this_property": ["r²SCAN single point with band energies (10 atoms, 324 k-points, bands at 63 k-points): 18 s on 4 vCPUs (Intel Xeon).", "r²SCAN single point with band energies, 15 runs (10 atoms, 324 k-points): from 8 s (bands at 144 k-points) to 37 s (bands at 320 k-points) on 16 vCPUs (Intel Xeon), summing to 6.4 min.", "BoltzTraP2, band interpolation and Boltzmann transport, 5 runs (10 atoms, 10 bands): from 3 s (63 irreducible k-points) to 35 s (2,277 irreducible k-points) on 4 vCPUs (AMD EPYC), summing to 56 s.", "BoltzTraP2, band interpolation and Boltzmann transport (10 atoms, 10 bands, 6,045 irreducible k-points): 3.5 min on 32 vCPUs (AMD EPYC).", "Together these used 3.7 vCPU-hours."]}}